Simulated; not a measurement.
{"molecule": "FeCpEt(CO)2", "what": "How dicarbonyl(cyclopentadienyl)(ethyl)iron ionises, takes up an electron and breaks into ions, in the gas", "formula": "C9H10FeO2", "ligands": {"Cp": "cyclopentadienyl", "Et": "ethyl", "CO": "carbonyl"}, "about": "Each species is calculated as one molecule in vacuum, in its lowest form found. Molecules are chosen to fill series, and some have never been made.", "series": ["The ions of FeCp(CO)2X, in the gas", "Ions by the loss of Cp from FeCp(CO)2X, in the gas", "Ions by the loss of X from FeCp(CO)2X, in the gas", "Ions by the loss of CO from FeCp(CO)2X, in the gas"], "method": {"program": "PySCF 2.15.1, with density fitting. Our own code converges most of its orbitals, by direct minimisation, moves the atoms, and does some of its sums in a faster order.", "structures": "Relaxed in ωB97X-D3(BJ) and def2-TZVP (def2-SVP on C and H past 12 atoms), with core potentials beyond Kr, and with diffuse s and p functions for an anion. Differences of its forces gave the harmonic vibrations. Hirshfeld's charges and spins rest on spherical, spin-restricted Hartree–Fock atoms in their ground configurations, with fractional fillings.", "search": "A neutral's shapes, conformers and spins were searched with the learned potential OrbMol-v2, and then with DFT. Each ion was relaxed in its likely spins, first in def2-SVP, from the neutral's structure, from forms that the potential proposed and, with up to 8 atoms, from stretched and bent ones. It's the lowest form that any start reached, even if its bonds changed. Other isomers weren't searched for, and may lie lower.", "energies": "Differences of single points on those structures, with all electrons and scalar relativity (X2C), in x2c-TZVPPall with diffuse s, p and d functions (on H, x2c-TZVPall with a diffuse s). Each electronic state is the lowest found in ωB97X-D3(BJ), and the other methods start from it. Open shells are unrestricted, and so is a singlet where that was found to lower it. The main method is ωB97M-V, whose VV10 term is added after convergence, and B2GP-PLYP is a double hybrid. Each species has the spin that is lowest in ωB97M-V, unless all three other functionals put another lower. PBE0, and r²SCAN more so, tend to spread a hole or an extra electron too widely, which makes such ions too stable. An anion counts only if it holds its electron, in ωB97M-V and at its own structure, since the energy of one that doesn't depends on the basis.", "shared_terms": "Every method's value includes the same spin–orbit shift, from two-component X2C with Boettger's screening, in a split-valence basis, with 30% exact and 70% non-collinear Slater exchange, whose spin part is scaled where a transition metal's spin would otherwise change. In tests that scaling itself lowered a state by up to 0.14 eV (2% of an ionisation energy), and which states had it isn't recorded. The shift can also miss much of a degenerate level's lowering, which matters most in small radicals of heavy metals. Adiabatic values and thresholds are for 0 K, with the same unscaled zero-point energies. Vertical ones have none. An affinity is positive where the anion lies below the neutral.", "neutrals_whose_search_was_refined_in_PBE0-D3(BJ)_in_dft": ["FeCpEt(CO)2", "FeEt(CO)2", "Cp", "FeCp(CO)2", "C2H5", "FeCpEt(CO)", "CO"]}, "checks_against_measurements": ["On 24 measured vertical ionisation energies of transition metals' compounds (d⁰ and d¹⁰ halides and oxides, metallocenes and two carbonyls), ωB97M-V is off by a mean of 0.22 eV (2.3%), which passes the limit of 5% that was set beforehand, as do its trends. It had no case like this one, so this counts as unchecked.", "On 23 measured adiabatic ionisation energies of transition metals' compounds (small oxides, carbonyls, Cp compounds and three monofluorides), ωB97M-V is off by a mean of 0.22 eV (2.9%), which passes the limit of 5% that was set beforehand, as do its trends. It had no case like this one, so this counts as unchecked.", "On 36 measured adiabatic electron affinities of transition metals' compounds (mostly oxides and carbonyls, with only two halides), ωB97M-V is off by a mean of 0.20 eV (9.8%), which passes the limit of 12% that was set beforehand, as do its trends. It had no case like this one, so this counts as unchecked.", "On 14 measured vertical detachment energies (two thirds of them of metal halides' closed-shell anions), ωB97M-V is off by a mean of 0.13 eV (2.7%), but that is too few to judge. It gave no value for 1 more. Its mean signed error is -2.0%, and its largest is 0.22 eV. Its differences between related molecules are 17% off, and 5 of the 5 that are clearly not zero have the right sign. The other methods' mean errors are PBE0-D3(BJ) 11.1% on 14, r²SCAN-D4 15.0% on 14, B2GP-PLYP-D3(BJ) 5.4% on 14, CCSD(T) 1.2% on 14.", "On 16 measured thresholds of dissociative ionisation (of halomethanes, three hydrides and three carbonyls), ωB97M-V is off by a mean of 0.25 eV (2.1%), which passes the limit of 3% that was set beforehand, as do its trends. It had no case like this one, so this counts as unchecked.", "Vertical affinities and the other thresholds have no check of their own."], "check_of_the_search": "120 of these molecules, of up to 25 atoms, were drawn at random and calculated again from other starts, with twice the search. Of 63 main-group ones, 59 kept their ionisation energies and adiabatic affinity within 0.05 eV (about 0.5% of an ionisation energy), and in 1 a value changed by over 0.2 eV or only one search found the ion. Of 57 with a transition metal, 54 kept their ionisation energies and adiabatic affinity within 0.05 eV (about 0.5% of an ionisation energy), and in none a value changed by over 0.2 eV or only one search found the ion.", "check_in_a_second_code": "Psi4 1.11 repeated ωB97M-V's single points for 56 small molecules drawn at random, from its own first guess and with no search for the electronic state. Of 99 adiabatic ionisation energies and affinities, 88 agree within 0.02 eV (about 0.2% of an ionisation energy, or 1% of an affinity), and 9 differ by over 0.1 eV. In 8 of those Psi4's total energies are the higher, as they would be if it stopped in a higher state. The median difference is 0.3 meV. ", "doubts": ["Some of these results are doubtful; see the notes after them."], "ionisation": {"vertical_ionisation_energy": {"eV": {"ωB97M-V": 7.52, "PBE0-D3(BJ)": 7.46, "r²SCAN-D4": 7.64, "B2GP-PLYP-D3(BJ)": 8.0}, "agreement": "They agree on its sign, and span 0.54 eV (7% of ωB97M-V's).", "of_which_eV": {"spin–orbit": 0.0}}, "adiabatic_ionisation_energy": {"eV": {"ωB97M-V": 7.17, "PBE0-D3(BJ)": 7.17, "r²SCAN-D4": 7.37, "B2GP-PLYP-D3(BJ)": 7.94}, "agreement": "They agree on its sign, and span 0.77 eV (11% of ωB97M-V's).", "of_which_eV": {"zero-point": -0.03, "spin–orbit": 0.0}}, "the_ion's_relaxation_from_the_neutral's_structure_in_ωB97M-V_eV": -0.33, "the_orbital_that_is_emptied_in_ωB97M-V": {"percent_on": {"Fe 3d": 82, "C 2p": 11, "O 2p": 4}, "rms_radius_Å": 1.2, "without_that_electron_it_is_a": "doublet"}}, "attachment": {"adiabatic_electron_affinity": {"eV": {"ωB97M-V": 0.26, "PBE0-D3(BJ)": 0.34, "r²SCAN-D4": 0.45, "B2GP-PLYP-D3(BJ)": -0.44}, "agreement": "They disagree on its sign, and span 0.89 eV (342% of ωB97M-V's).", "of_which_eV": {"zero-point": 0.18, "spin–orbit": 0.0}}, "anion's_vertical_detachment_energy": {"eV": {"ωB97M-V": 0.82, "PBE0-D3(BJ)": 0.95, "r²SCAN-D4": 0.97, "B2GP-PLYP-D3(BJ)": 0.56}, "agreement": "They agree on its sign, and span 0.41 eV (50% of ωB97M-V's).", "of_which_eV": {"spin–orbit": 0.0}}, "the_extra_electron's_orbital_in_the_relaxed_anion_in_ωB97M-V": {"percent_on": {"Fe 3d": 55, "C 2p": 25, "C 2s": 11, "O 2p": 5}, "rms_radius_Å": 1.7, "without_that_electron_it_is_a": "singlet"}, "notes": ["At the neutral's structure, FeCpEt(CO)2⁻ isn't bound in these calculations, so no vertical affinity is given."]}, "breaking": {"a_threshold_is": "The least energy that an electron has to bring, for two parts at rest in their lowest forms. An ion can appear later than that, since no barrier or rate of breaking is calculated, and attachment happens only at the molecule's resonances, which aren't calculated either. A negative threshold means that the step gives out energy. To break a bond into neutrals or an ion pair, an electron usually has to excite the molecule first, which can take several eV more than the energy given. Only the breaks that are listed were calculated, and another, such as one within a ligand or the loss of H2 or HX, may need less.", "breaks": [{"parts": [{"species": "FeEt(CO)2", "name": "dicarbonyl(ethyl)iron", "spins": {"FeEt(CO)2": "doublet", "FeEt(CO)2⁺": "triplet", "FeEt(CO)2⁻": "triplet"}, "in_ωB97M-V_eV": {"adiabatic ionisation energy": 6.81, "adiabatic electron affinity, to FeEt(CO)2⁻ (rearranged)": 1.11}, "notes": ["FeEt(CO)2 has 1 further Fe–C contact at a bonding distance (2.18 Å) and 1 further Fe–H contact at a bonding distance (1.72 Å).", "FeEt(CO)2⁻ has 1 stretched or broken Fe–C bond (3.10 Å) and 1 stretched or broken Fe–H bond (3.31 Å).", "In the search's def2-SVP, the lowest form with the neutral's bonds is a singlet 0.5 eV higher, which may not be a minimum."]}, {"species": "Cp", "name": "cyclopentadienyl radical", "spins": {"Cp": "doublet", "Cp⁺": "triplet", "Cp⁻": "singlet"}, "in_ωB97M-V_eV": {"adiabatic ionisation energy": 8.32, "adiabatic electron affinity": 1.78}}], "thresholds": [{"bond dissociation energy at 0 K": "FeCpEt(CO)2 → FeEt(CO)2 + Cp", "eV": {"ωB97M-V": 3.24, "PBE0-D3(BJ)": 3.02, "r²SCAN-D4": 3.21, "B2GP-PLYP-D3(BJ)": 3.6}, "agreement": "They agree on its sign, and span 0.58 eV (18% of ωB97M-V's).", "of_which_eV": {"zero-point": -0.28, "spin–orbit": 0.0}}, {"dissociative ionisation": "e⁻ + FeCpEt(CO)2 → FeEt(CO)2⁺ + Cp + 2 e⁻", "eV": {"ωB97M-V": 10.05, "PBE0-D3(BJ)": 10.08, "r²SCAN-D4": 10.77, "B2GP-PLYP-D3(BJ)": 11.18}, "agreement": "They agree on its sign, and span 1.13 eV (11% of ωB97M-V's).", "of_which_eV": {"zero-point": -0.31, "spin–orbit": 0.0}, "dissociation_energy_of_FeCpEt(CO)2⁺_into_these_in_ωB97M-V_eV": 2.89}, {"dissociative ionisation": "e⁻ + FeCpEt(CO)2 → FeEt(CO)2 + Cp⁺ + 2 e⁻", "eV": {"ωB97M-V": 11.56, "PBE0-D3(BJ)": 11.27, "r²SCAN-D4": 11.4, "B2GP-PLYP-D3(BJ)": 11.78}, "agreement": "They agree on its sign, and span 0.51 eV (4% of ωB97M-V's).", "of_which_eV": {"zero-point": -0.2, "spin–orbit": 0.0}, "dissociation_energy_of_FeCpEt(CO)2⁺_into_these_in_ωB97M-V_eV": 4.39}, {"dissociative attachment": "e⁻ + FeCpEt(CO)2 → FeEt(CO)2⁻ (rearranged) + Cp", "eV": {"ωB97M-V": 2.13, "PBE0-D3(BJ)": 1.83, "r²SCAN-D4": 2.09, "B2GP-PLYP-D3(BJ)": 3.39}, "agreement": "They agree on its sign, and span 1.56 eV (73% of ωB97M-V's).", "of_which_eV": {"zero-point": -0.38, "spin–orbit": 0.0}, "dissociation_energy_of_FeCpEt(CO)2⁻_into_these_in_ωB97M-V_eV": 2.39}, {"dissociative attachment": "e⁻ + FeCpEt(CO)2 → FeEt(CO)2 + Cp⁻", "eV": {"ωB97M-V": 1.46, "PBE0-D3(BJ)": 1.29, "r²SCAN-D4": 1.52, "B2GP-PLYP-D3(BJ)": 1.76}, "agreement": "They agree on its sign, and span 0.47 eV (32% of ωB97M-V's).", "of_which_eV": {"zero-point": -0.27, "spin–orbit": 0.0}, "dissociation_energy_of_FeCpEt(CO)2⁻_into_these_in_ωB97M-V_eV": 1.72}, {"ion pair": "e⁻ + FeCpEt(CO)2 → FeEt(CO)2⁺ + Cp⁻ + e⁻", "eV": {"ωB97M-V": 8.27, "PBE0-D3(BJ)": 8.35, "r²SCAN-D4": 9.08, "B2GP-PLYP-D3(BJ)": 9.34}, "agreement": "They agree on its sign, and span 1.07 eV (13% of ωB97M-V's).", "of_which_eV": {"zero-point": -0.3, "spin–orbit": 0.0}}]}, {"parts": [{"species": "FeCp(CO)2", "name": "dicarbonyl(cyclopentadienyl)iron", "spins": {"FeCp(CO)2": "doublet", "FeCp(CO)2⁺": "triplet", "FeCp(CO)2⁻": "singlet"}, "in_ωB97M-V_eV": {"adiabatic ionisation energy": 6.82, "adiabatic electron affinity": 1.02}}, {"species": "C2H5", "name": "ethyl radical", "spins": {"C2H5": "doublet", "C2H5⁺": "singlet", "C2H5⁻": "singlet"}, "in_ωB97M-V_eV": {"adiabatic ionisation energy": 7.99, "adiabatic electron affinity": -0.24}}], "thresholds": [{"bond dissociation energy at 0 K": "FeCpEt(CO)2 → FeCp(CO)2 + C2H5", "eV": {"ωB97M-V": 1.67, "PBE0-D3(BJ)": 1.52, "r²SCAN-D4": 1.61, "B2GP-PLYP-D3(BJ)": 2.02}, "agreement": "They agree on its sign, and span 0.50 eV (30% of ωB97M-V's).", "of_which_eV": {"zero-point": -0.22, "spin–orbit": 0.0}}, {"dissociative ionisation": "e⁻ + FeCpEt(CO)2 → FeCp(CO)2⁺ + C2H5 + 2 e⁻", "eV": {"ωB97M-V": 8.49, "PBE0-D3(BJ)": 8.52, "r²SCAN-D4": 9.02, "B2GP-PLYP-D3(BJ)": 9.54}, "agreement": "They agree on its sign, and span 1.05 eV (12% of ωB97M-V's).", "of_which_eV": {"zero-point": -0.23, "spin–orbit": 0.0}, "dissociation_energy_of_FeCpEt(CO)2⁺_into_these_in_ωB97M-V_eV": 1.33}, {"dissociative ionisation": "e⁻ + FeCpEt(CO)2 → FeCp(CO)2 + C2H5⁺ + 2 e⁻", "eV": {"ωB97M-V": 9.67, "PBE0-D3(BJ)": 9.69, "r²SCAN-D4": 9.9, "B2GP-PLYP-D3(BJ)": 10.11}, "agreement": "They agree on its sign, and span 0.44 eV (5% of ωB97M-V's).", "of_which_eV": {"zero-point": -0.18, "spin–orbit": 0.0}, "dissociation_energy_of_FeCpEt(CO)2⁺_into_these_in_ωB97M-V_eV": 2.5}, {"dissociative attachment": "e⁻ + FeCpEt(CO)2 → FeCp(CO)2⁻ + C2H5", "eV": {"ωB97M-V": 0.65, "PBE0-D3(BJ)": 0.4, "r²SCAN-D4": 0.21, "B2GP-PLYP-D3(BJ)": -0.7}, "agreement": "They disagree on its sign, and span 1.35 eV (208% of ωB97M-V's).", "of_which_eV": {"zero-point": -0.25, "spin–orbit": 0.0}, "dissociation_energy_of_FeCpEt(CO)2⁻_into_these_in_ωB97M-V_eV": 0.9}, {"dissociative attachment": "e⁻ + FeCpEt(CO)2 → FeCp(CO)2 + C2H5⁻", "eV": {"ωB97M-V": 1.92, "PBE0-D3(BJ)": 1.91, "r²SCAN-D4": 2.05, "B2GP-PLYP-D3(BJ)": 2.36}, "agreement": "They agree on its sign, and span 0.45 eV (23% of ωB97M-V's).", "of_which_eV": {"zero-point": -0.26, "spin–orbit": 0.0}, "dissociation_energy_of_FeCpEt(CO)2⁻_into_these_in_ωB97M-V_eV": 2.17}, {"ion pair": "e⁻ + FeCpEt(CO)2 → FeCp(CO)2⁻ + C2H5⁺ + e⁻", "eV": {"ωB97M-V": 8.64, "PBE0-D3(BJ)": 8.57, "r²SCAN-D4": 8.5, "B2GP-PLYP-D3(BJ)": 7.38}, "agreement": "They agree on its sign, and span 1.26 eV (15% of ωB97M-V's).", "of_which_eV": {"zero-point": -0.22, "spin–orbit": 0.0}}]}, {"parts": [{"species": "FeCpEt(CO)", "name": "carbonyl(cyclopentadienyl)(ethyl)iron", "spins": {"FeCpEt(CO)": "singlet", "FeCpEt(CO)⁺": "doublet", "FeCpEt(CO)⁻": "doublet"}, "in_ωB97M-V_eV": {"adiabatic ionisation energy": 6.67, "adiabatic electron affinity, to FeCpEt(CO)⁻ (rearranged)": 0.97}, "notes": ["FeCpEt(CO) has 1 further Fe–C contact at a bonding distance (2.14 Å) and 1 further Fe–H contact at a bonding distance (1.66 Å).", "FeCpEt(CO)⁻ has 1 stretched or broken Fe–C bond (3.12 Å) and 1 stretched or broken Fe–H bond (3.36 Å)."]}, {"species": "CO", "name": "carbon monoxide", "spins": {"CO": "singlet", "CO⁺": "doublet"}, "in_ωB97M-V_eV": {"adiabatic ionisation energy": 14.21}, "notes": ["No form of CO⁻ was found that holds its electron and lies less than 1 eV above CO, in ωB97X-D3(BJ) and without zero-point energy."]}], "thresholds": [{"bond dissociation energy at 0 K": "FeCpEt(CO)2 → FeCpEt(CO) + CO", "eV": {"ωB97M-V": 1.14, "PBE0-D3(BJ)": 1.42, "r²SCAN-D4": 1.65, "B2GP-PLYP-D3(BJ)": 1.7}, "agreement": "They agree on its sign, and span 0.56 eV (49% of ωB97M-V's).", "of_which_eV": {"zero-point": -0.13, "spin–orbit": 0.0}}, {"dissociative ionisation": "e⁻ + FeCpEt(CO)2 → FeCpEt(CO)⁺ + CO + 2 e⁻", "eV": {"ωB97M-V": 7.81, "PBE0-D3(BJ)": 8.04, "r²SCAN-D4": 8.44, "B2GP-PLYP-D3(BJ)": 9.0}, "agreement": "They agree on its sign, and span 1.19 eV (15% of ωB97M-V's).", "of_which_eV": {"zero-point": -0.12, "spin–orbit": 0.0}, "dissociation_energy_of_FeCpEt(CO)2⁺_into_these_in_ωB97M-V_eV": 0.65}, {"dissociative ionisation": "e⁻ + FeCpEt(CO)2 → FeCpEt(CO) + CO⁺ + 2 e⁻", "eV": {"ωB97M-V": 15.36, "PBE0-D3(BJ)": 15.39, "r²SCAN-D4": 15.48, "B2GP-PLYP-D3(BJ)": 15.73}, "agreement": "They agree on its sign, and span 0.37 eV (2% of ωB97M-V's).", "of_which_eV": {"zero-point": -0.12, "spin–orbit": 0.0}, "dissociation_energy_of_FeCpEt(CO)2⁺_into_these_in_ωB97M-V_eV": 8.19}, {"dissociative attachment": "e⁻ + FeCpEt(CO)2 → FeCpEt(CO)⁻ (rearranged) + CO", "eV": {"ωB97M-V": 0.17, "PBE0-D3(BJ)": 0.37, "r²SCAN-D4": 0.6, "B2GP-PLYP-D3(BJ)": 1.62}, "agreement": "They agree on its sign, and span 1.45 eV (853% of ωB97M-V's).", "of_which_eV": {"zero-point": -0.25, "spin–orbit": 0.0}, "dissociation_energy_of_FeCpEt(CO)2⁻_into_these_in_ωB97M-V_eV": 0.42}, {"ion pair": "e⁻ + FeCpEt(CO)2 → FeCpEt(CO)⁻ (rearranged) + CO⁺ + e⁻", "eV": {"ωB97M-V": 14.38, "PBE0-D3(BJ)": 14.34, "r²SCAN-D4": 14.43, "B2GP-PLYP-D3(BJ)": 15.64}, "agreement": "They agree on its sign, and span 1.30 eV (9% of ωB97M-V's).", "of_which_eV": {"zero-point": -0.25, "spin–orbit": 0.0}}]}], "notes": ["In ωB97M-V the lowest dissociative ionisation here is e⁻ + FeCpEt(CO)2 → FeCpEt(CO)⁺ + CO + 2 e⁻, at 7.81 eV. It's the lowest in the other methods too.", "In ωB97M-V the lowest dissociative attachment here is e⁻ + FeCpEt(CO)2 → FeCpEt(CO)⁻ (rearranged) + CO, at 0.17 eV. Another is lower in r²SCAN-D4 and B2GP-PLYP-D3(BJ).", "Of the thresholds given, the lowest whose ion keeps its own bonds is e⁻ + FeCpEt(CO)2 → FeCp(CO)2⁻ + C2H5, at 0.65 eV."]}, "structures": [{"species": "FeCpEt(CO)2", "spin": "singlet", "in_ωB97X-D3(BJ)": {"parts": [{"part": "Fe", "count": 1, "Hirshfeld_charge_e": 0.04}, {"part": "Cp", "count": 1, "distances_Å": {"Fe–C": [2.094, 2.099, 2.103, 2.105, 2.108]}, "Hirshfeld_charge_e": 0.09}, {"part": "Et", "count": 1, "distances_Å": {"Fe–C": 2.037}, "Hirshfeld_charge_e": -0.13}, {"part": "CO", "count": 2, "distances_Å": {"Fe–C": 1.766}, "Hirshfeld_charge_e": 0.0}], "angles_degrees": {"C–Fe–C": [86, 95], "C–Fe–Cp": [122, 127, 128]}, "zero_point_energy_eV": 4.631, "atoms_Å": "Fe 0.000 0.000 0.000; C 0.541 0.754 1.877; C 0.680 1.779 0.903; C 1.608 1.347 -0.077; C 2.081 0.046 0.311; C 1.428 -0.315 1.511; H -0.105 0.782 2.753; H 0.124 2.715 0.880; H 1.918 1.907 -0.958; H 2.801 -0.563 -0.235; H 1.556 -1.253 2.051; C -2.580 1.421 0.662; C -1.691 1.015 -0.514; H -3.461 1.995 0.322; H -2.050 2.051 1.394; H -2.961 0.545 1.212; H -1.354 1.912 -1.060; H -2.303 0.443 -1.232; C 0.066 -0.505 -1.691; O 0.111 -0.800 -2.796; C -1.079 -1.300 0.505; O -1.796 -2.122 0.853"}}, {"species": "FeCpEt(CO)2⁺", "spin": "doublet", "⟨S²⟩_in_ωB97M-V": 0.77, "spins_relaxed": ["doublet", "quartet"], "starts_relaxed": {"by the learned potential": 38, "by DFT": 4}, "in_ωB97X-D3(BJ)": {"parts": [{"part": "Fe", "count": 1, "Hirshfeld_charge_e": 0.16, "Hirshfeld_spin": 0.96}, {"part": "Cp", "count": 1, "distances_Å": {"Fe–C": [2.091, 2.094, 2.095, 2.154, 2.163]}, "Hirshfeld_charge_e": 0.41, "Hirshfeld_spin": -0.01}, {"part": "Et", "count": 1, "distances_Å": {"Fe–C": 2.006}, "Hirshfeld_charge_e": 0.08, "Hirshfeld_spin": 0.06}, {"part": "CO", "count": 1, "distances_Å": {"Fe–C": 1.827}, "Hirshfeld_charge_e": 0.15, "Hirshfeld_spin": -0.03}, {"part": "CO", "count": 1, "distances_Å": {"Fe–C": 1.885}, "Hirshfeld_charge_e": 0.19, "Hirshfeld_spin": 0.02}], "angles_degrees": {"C–Fe–C": [79, 91, 98], "C–Fe–Cp": [124, 126, 127]}, "zero_point_energy_eV": 4.604, "atoms_Å": "Fe 0.000 0.000 0.000; C -0.631 1.850 -0.904; C -1.734 0.954 -0.676; C -1.507 -0.226 -1.437; C -0.244 -0.092 -2.077; C 0.278 1.212 -1.770; H -0.511 2.841 -0.465; H -2.607 1.166 -0.058; H -2.164 -1.094 -1.487; H 0.232 -0.833 -2.720; H 1.228 1.619 -2.118; C 0.072 -3.020 -0.536; C -0.080 -1.937 0.516; H 1.096 -3.053 -0.943; H -0.624 -2.903 -1.379; H -0.123 -4.006 -0.084; H 0.554 -2.144 1.390; H -1.124 -1.842 0.877; C 1.777 -0.420 0.062; O 2.862 -0.734 0.083; C 0.069 0.723 1.739; O 0.113 1.166 2.773"}}, {"species": "FeCpEt(CO)2⁻", "spin": "doublet", "⟨S²⟩_in_ωB97M-V": 0.78, "spins_relaxed": ["doublet", "quartet"], "electronic_energies_of_other_low_spins_over_this_one_eV": {"quartet": {"ωB97M-V": 0.3, "PBE0-D3(BJ)": 0.21, "r²SCAN-D4": 0.79, "B2GP-PLYP-D3(BJ)": 0.91}}, "starts_relaxed": {"by the learned potential": 60, "by DFT": 6}, "in_ωB97X-D3(BJ)": {"parts": [{"part": "Fe", "count": 1, "Hirshfeld_charge_e": 0.02, "Hirshfeld_spin": 0.84}, {"part": "Cp", "count": 1, "distances_Å": {"Fe–C": [2.259, 2.283, 2.298, 2.345, 2.347]}, "Hirshfeld_charge_e": -0.36, "Hirshfeld_spin": 0.12}, {"part": "Et", "count": 1, "distances_Å": {"Fe–C": 2.033}, "Hirshfeld_charge_e": -0.27, "Hirshfeld_spin": -0.04}, {"part": "CO", "count": 1, "distances_Å": {"Fe–C": 1.752}, "Hirshfeld_charge_e": -0.18, "Hirshfeld_spin": -0.04}, {"part": "CO", "count": 1, "distances_Å": {"Fe–C": 1.818}, "Hirshfeld_charge_e": -0.2, "Hirshfeld_spin": 0.12}], "angles_degrees": {"C–Fe–C": [88, 96], "C–Fe–Cp": [122, 126]}, "zero_point_energy_eV": 4.448, "atoms_Å": "Fe 0.000 0.000 0.000; C 0.727 0.942 2.021; C 0.876 1.882 0.950; C 1.835 1.382 0.043; C 2.204 0.075 0.490; C 1.564 -0.159 1.742; H 0.052 1.040 2.871; H 0.344 2.830 0.858; H 2.151 1.857 -0.886; H 2.916 -0.591 0.002; H 1.634 -1.077 2.328; C -2.530 1.421 0.795; C -1.710 1.010 -0.435; H -3.446 1.991 0.532; H -1.945 2.053 1.485; H -2.854 0.539 1.374; H -1.419 1.922 -0.994; H -2.375 0.446 -1.117; C 0.090 -0.459 -1.689; O 0.112 -0.775 -2.809; C -1.047 -1.391 0.524; O -1.888 -2.199 0.507"}}], "notes_on_the_results": {"doubts": ["The double hybrid lies 1.26 eV outside the other functionals' range for e⁻ + FeCpEt(CO)2 → FeEt(CO)2⁻ (rearranged) + Cp (and over 0.6 eV for the adiabatic electron affinity and 4 more thresholds). Either side may be wrong, as where one determinant describes a species badly.", "In the reference determinant of B2GP-PLYP-D3(BJ), FeCpEt(CO)2⁺ is a mixture of spins (⟨S²⟩ is 1.04, against 0.75 for a pure doublet), which makes B2GP-PLYP-D3(BJ) less sure.", "In the reference determinant of B2GP-PLYP-D3(BJ), FeCpEt(CO)2⁻ is a mixture of spins (⟨S²⟩ is 1.20, against 0.75 for a pure doublet), which makes B2GP-PLYP-D3(BJ) less sure.", "In the reference determinant of B2GP-PLYP-D3(BJ), FeEt(CO)2 is a mixture of spins (⟨S²⟩ is 0.98, against 0.75 for a pure doublet), which makes B2GP-PLYP-D3(BJ) less sure.", "In the reference determinant of B2GP-PLYP-D3(BJ), FeEt(CO)2⁺ is a mixture of spins (⟨S²⟩ is 2.32, against 2.00 for a pure triplet), which makes B2GP-PLYP-D3(BJ) less sure.", "In ωB97M-V, FeEt(CO)2⁻ is a mixture of spins (⟨S²⟩ is 2.55, against 2.00 for a pure triplet), and no energy is corrected for that.", "In the reference determinant of B2GP-PLYP-D3(BJ), FeCp(CO)2 is a mixture of spins (⟨S²⟩ is 1.00, against 0.75 for a pure doublet), which makes B2GP-PLYP-D3(BJ) less sure.", "The methods disagree on the spin of FeCpEt(CO): the triplet is lower in PBE0-D3(BJ), by up to 0.03 eV. The relaxed FeCpEt(CO) is taken as the singlet in every method.", "In the reference determinant of B2GP-PLYP-D3(BJ), FeCpEt(CO)⁺ is a mixture of spins (⟨S²⟩ is 1.13, against 0.75 for a pure doublet), which makes B2GP-PLYP-D3(BJ) less sure.", "In the reference determinant of B2GP-PLYP-D3(BJ), FeCpEt(CO)⁻ is a mixture of spins (⟨S²⟩ is 1.41, against 0.75 for a pure doublet), which makes B2GP-PLYP-D3(BJ) less sure.", "In the reference determinant of B2GP-PLYP-D3(BJ), FeCpEt(CO)2⁺ at the neutral's structure is a mixture of spins (⟨S²⟩ is 1.00, against 0.75 for a pure doublet), which makes B2GP-PLYP-D3(BJ) less sure."]}, "run_times": ["ωB97X-D3(BJ) relaxations of a neutral species, with its vibrations, and its single points in four functionals and with spin–orbit coupling, and its ions at that structure, its Hartree–Fock orbitals and its dipole in small fields, in PySCF (22 atoms): 1,423 s on 16 vCPUs (AMD EPYC).", "search over the ions' shapes, conformers and spins, with the learned potential OrbMol-v2, 6 runs (7 to 22 atoms): 28 to 427 s each on 4 vCPUs (AMD EPYC).", "ωB97X-D3(BJ) relaxations of a cation, with its vibrations, and its single points in four functionals and with spin–orbit coupling, in PySCF (22 atoms): 2,445 s on 16 vCPUs (AMD EPYC).", "ωB97X-D3(BJ) relaxations of an anion, with its vibrations, and its single points in four functionals and with spin–orbit coupling, in PySCF (22 atoms): 4,791 s on 16 vCPUs (AMD EPYC).", "ωB97X-D3(BJ) relaxations of a neutral species, with its vibrations, and its single points in four functionals and with spin–orbit coupling, and its ions at that structure, its Hartree–Fock orbitals and its dipole in small fields, in PySCF, 3 runs (12 to 20 atoms): 1,672 to 2,605 s each on 8 vCPUs (AMD EPYC).", "ωB97X-D3(BJ) relaxations of a cation, with its vibrations, and its single points in four functionals and with spin–orbit coupling, in PySCF, 3 runs (12 to 20 atoms): 2,120 to 4,004 s each on 8 vCPUs (AMD EPYC).", "ωB97X-D3(BJ) relaxations of an anion, with its vibrations, and its single points in four functionals and with spin–orbit coupling, in PySCF, 3 runs (12 to 20 atoms): 2,434 to 3,747 s each on 8 vCPUs (AMD EPYC).", "ωB97X-D3(BJ) relaxations of a neutral species, with its vibrations, and its single points in four functionals and with spin–orbit coupling, and its ions at that structure, its Hartree–Fock orbitals and its dipole in small fields, in PySCF, 3 runs (2 to 10 atoms): 21 to 519 s each on 4 vCPUs (AMD EPYC).", "ωB97X-D3(BJ) relaxations of a cation, with its vibrations, and its single points in four functionals and with spin–orbit coupling, in PySCF, 3 runs (2 to 10 atoms): 26 to 537 s each on 4 vCPUs (AMD EPYC).", "ωB97X-D3(BJ) relaxations of an anion, with its vibrations, and its single points in four functionals and with spin–orbit coupling, in PySCF, 2 runs (7 to 10 atoms): 101 to 441 s each on 4 vCPUs (AMD EPYC, Intel Xeon).", "ωB97X-D3(BJ) relaxations of an anion, in PySCF (2 atoms): 14 s on 4 vCPUs (AMD EPYC)."]}